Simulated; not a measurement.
{"formula": "Ag2ZnZr2F14", "space_group": "C2/m", "property": "Bader charges", "method": {"name": "r²SCAN, with Bader's analysis of the density", "program": "our DFT code", "known_error": "In our tests on over 100 crystals, our DFT code's and VASP's mean charges of an element differed by 0.01 e in the median, and by about 0.3 e at most, in perchlorates, where our DFT code's match a calculation with all the electrons."}, "notes": ["Sites are numbered by element in the order of the structure's list, and are given only where an element's atoms differ by 0.05 e or more.", "A Bader charge is not an oxidation state: in a salt it's usually smaller, and in an alloy it also counts how the atoms share the space.", "Our own script averages the atoms' charges, and gives any maximum of the density on a bond between two like atoms of a non-metal or metalloid to those atoms.", "The remaining notes are on the crystal's structure and ground state.", "A crystal with this formula and space group has been made, but this one began from another, predicted structure, and needn't have the same arrangement of atoms.", "r²SCAN can choose the wrong magnetic order, or give one to a crystal that really has none."], "caution": "The crystal's structure or ground state is in some doubt; see the notes after the results.", "structure": {"cell": {"a": 9.022, "b": 6.643, "c": 9.157, "beta": 91}, "sites": [["Ag", "4i", 0.1915, 0, 0.3881], ["Zn", "2a", 0, 0, 0], ["Zr", "4i", 0.392, 0, 0.7947], ["F", "2b", 0, 0.5, 0], ["F", "2c", 0, 0, 0.5], ["F", "4i", 0.1926, 0, 0.8866], ["F", "4i", 0.4011, 0, 0.2872], ["F", "8j", 0.0846, 0.202, 0.1428], ["F", "8j", 0.1835, 0.32, 0.3796]], "relaxed_in": "r²SCAN", "starting_structure": "a calculated one from the Alexandria database"}, "values": {"mean_charges_e": {"Ag": 1.33, "Zn": 1.57, "Zr": 2.91, "F": -0.72}, "charges_of_unlike_sites_e": {"F1": -0.75, "F2": -0.58, "F3": -0.74, "F4": -0.71, "F5": -0.75, "F6": -0.69}, "mean_basin_volumes_Å3": {"Ag": 15.3, "Zn": 8.5, "Zr": 9.5, "F": 15.1}}, "ground_state": {"method": "r²SCAN", "program": "our DFT code", "energy_above_hull_meV_per_atom": 7, "magnetic_order": "antiferromagnetic"}, "notes_on_the_results": {"notes": ["The remaining notes are on the crystal's structure and ground state.", "Without a U, the gap in r²SCAN of a compound with moments on an open d shell can be several times too narrow."]}, "run_times": {"this_property": ["Our DFT code, r²SCAN single point with Bader charges (38 atoms, 64 k-points, spin-polarised): 1.9 min on 16 vCPUs (AMD EPYC)."]}}